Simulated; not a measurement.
{"material": "Hf0.5Zr0.5O2 with Sc on 3.12% of the cation sites and Ta on 3.12% of the cation sites, stress-free", "series": ["Hf0.5Zr0.5O2 with 1 X on cation sites and 1 Ta on cation sites, in a cell of 32 formula units, stress-free: the element X changes", "Hf0.5Zr0.5O2 with 1 Sc on cation sites and 1 X on cation sites, in a cell of 32 formula units, stress-free: the element X changes", "Fluorite oxides with 1 Sc on cation sites and 1 Ta on cation sites, in a cell of 32 formula units, stress-free: the host changes", "Hf0.5Zr0.5O2 with n Sc on cation sites and n Ta on cation sites, in a cell of 32 formula units, stress-free: the number n changes"], "method": "Plane-wave PAW DFT in our DFT code, with static nuclei, in a neutral periodic cell of 32 formula units, Hf15Zr15ScTaO64. Structures were searched with the learned potential PET-MAD, which also proposed the steps, and relaxed on r²SCAN+rVV10's forces at the k-point (¼, ¼, ¼). Values in r²SCAN, PBEsol and LDA are each relaxed again in that functional, on its own lattice, and HSE06's are single points on the r²SCAN+rVV10 structures. Energies, gaps and charges are taken on four k-points that include Γ, after a search for lower electronic states, which also tries spin in the main method, and in the others if the gap is narrow. A gap is between the last filled and the first empty level there, a defect's included. The smooth cutoff is centred at 570 eV, or 510 eV in HSE06. The cell's edges are free and its angles held. The polar phase's long axis is a, its polar and spacer layers alternate along b, and its polar axis is c. Space groups are those of the pure oxides. The starting state was tested for a plateau by relaxing its atoms further, towards 0.001 eV/Å, and then its cell if they moved, and any fall of over 0.5 meV per formula unit was kept. The reversed states and any minimum on a route weren't tested so. The cations are in one fixed quasi-random arrangement. Coordinations are Hoppe's effective ones, with their weighted bond lengths. The dopants' and vacancies' sites aren't searched again in the reversed state, so it can differ in energy. Uniform reversal is a climbing elastic band on which the rows of anions along c are held in step, as is the ions' net shift along a and b. The atoms are otherwise free. A barrier is its top over the starting state. That top wasn't tested for a second unstable direction, so a lower way may lie beside it. The polarisation is half the charge that a reversal moves along c, by Berry phases. Those phases, and the images' and the reversed state's energies, are at (¼, ¼, ¼). The steepest slope is the field along c at which the band's own path would run downhill throughout. Nothing is relaxed in a field, so it only estimates the intrinsic coercive field. Real films switch by nuclei and moving walls, at lower fields. The free path holds no atoms, and its barrier depends on the cell's size. It was searched with PET-MAD, on which its way between the saddles rests. The other methods have only the saddle that is highest in the main one.", "known_errors": ["The checks against measurements give mean differences, for r²SCAN+rVV10 unless another method is named. Our marks were set beforehand. A value's is in brackets, and changes between compositions or stresses have to be within 50% of their size, with 80% going the right way.", "The polarisation by the tetragonal route, against spontaneous ones inferred from Y-doped HfO2 films: 12% off on 3 values (mark 20%). This met our marks.", "That polarisation, against √3 times the remanent one of (111) HfO2 films with Ce, Y or Zr: 2.1 times as large on 5 values (mark 20%); the changes are 46% off; 2 of 2 go the right way. This missed our marks. A remanent value counts only the part of a film that is polar and switches.", "The steepest slope of a uniform reversal's energy against its polarisation, on the route where it's least, against the coercive fields along c of (111) HfO2 films with Ce, Y or Zr: 7.7 times as large on 5 values (mark 50%). This missed our marks. Films switch by nuclei and moving walls.", "Barriers have no measured values. Other dopants weren't checked, nor the effects of vacancies or strain.", "VASP's r²SCAN+rVV10 differs by 4% on 22 barriers (of 74 meV per formula unit on average).", "In undoped crystals, on 24 barriers (of 106 meV per formula unit on average), the differences from the RPA are 5% for r²SCAN+rVV10, 7% for r²SCAN, 5% for PBEsol, 9% for LDA and 12% for HSE06.", "The free path is searched twice, the second time harder, and the lower sound one is kept. ", "Our DFT code warns that the Berry phases' mesh is coarse, but 2×2×4 k-points changed 15 polarisations by 0.3% at most.", "Another quasi-random arrangement of the dopants changed 48 uniform barriers by 11% on average, and 37 meV per formula unit at most."], "starting_state": {"r²SCAN+rVV10": {"a_b_c_A": [5.245, 5.033, 5.058], "volume_per_cation_site_A3": 33.38, "by_element": {"Sc": {"coordination": 6.7, "bond_A": 2.16, "bader_charge_e": 2.14}, "Hf": {"coordination": 6.8, "bond_A": 2.132, "bader_charge_e": 2.73}, "Zr": {"coordination": 6.8, "bond_A": 2.144, "bader_charge_e": 2.69}, "Ta": {"coordination": 6.6, "bond_A": 2.045, "bader_charge_e": 3.04}, "O": {"coordination": 3.4, "bond_A": 2.133, "bader_charge_e": -1.35}}, "mean_anion_shifts_from_fluorite_A": {"tetragonal_along_a": 0.354, "polar_along_c": 0.286, "antipolar_along_c": 0.284}}, "gap_eV": {"r²SCAN+rVV10": 4.2, "HSE06": 5.33}}, "uniform_reversal": {"by the tetragonal structure": {"motion": "The threefold oxygens go back through their fluorite sites, and the same layers end polar.", "barrier_meV_per_formula_unit": {"r²SCAN+rVV10": 62.3, "r²SCAN": 62.1, "PBEsol": 59.2, "LDA": 57.3, "HSE06": 59.1}, "polarisation_uC_per_cm2": {"r²SCAN+rVV10": 53.8, "r²SCAN": 51.9, "PBEsol": 54.5, "LDA": 56.8}, "steepest_slope_as_a_field_there_and_back_MV_per_cm": {"r²SCAN+rVV10": [14.8, 15.0], "r²SCAN": [14.1, 14.7], "PBEsol": [14.1, 14.4], "LDA": [14.7, 14.9]}, "reversed_state's_energy_meV_per_formula_unit": {"r²SCAN+rVV10": 0.4, "r²SCAN": 0.3, "PBEsol": 0.3, "LDA": 0.4}, "r²SCAN+rVV10": {"tetragonal_minimum": "yes", "anions'_mean_travel_against_the_cations_A": 0.572, "effective_charge_of_an_anion_over_that_travel_e": -1.96, "images": {"charge_switched_uC_per_cm2": [0.0, 7.3, 14.2, 21.9, 32.9, 40.4, 53.0, 66.4, 74.4, 85.4, 93.3, 100.3, 107.6], "energy_meV_per_formula_unit": [0.0, 8.4, 27.6, 49.5, 61.0, 58.4, 54.1, 58.8, 62.2, 51.5, 29.1, 9.1, 0.4], "largest_force_left_eV_per_A": 0.05}}, "top": {"r²SCAN+rVV10": {"a_b_c_A": [5.215, 5.064, 5.068], "volume_per_cation_site_A3": 33.46, "by_element": {"Sc": {"coordination": 6.2, "bond_A": 2.15, "bader_charge_e": 2.14}, "Hf": {"coordination": 6.3, "bond_A": 2.125, "bader_charge_e": 2.74}, "Zr": {"coordination": 6.4, "bond_A": 2.137, "bader_charge_e": 2.7}, "Ta": {"coordination": 5.2, "bond_A": 1.984, "bader_charge_e": 3.02}, "O": {"coordination": 3.2, "bond_A": 2.126, "bader_charge_e": -1.35}}, "mean_anion_shifts_from_fluorite_A": {"tetragonal_along_a": 0.297, "polar_along_c": -0.101, "antipolar_along_c": -0.068}}, "gap_eV": {"r²SCAN+rVV10": 4.43, "HSE06": 5.59}}}, "with the layers changing roles": {"motion": "The spacer layers turn polar as the polar ones turn into spacers. Halfway is the Pbcn structure, or the tetragonal one where the antipolar shift vanishes.", "barrier_meV_per_formula_unit": {"r²SCAN+rVV10": 90.9, "r²SCAN": 63.0, "PBEsol": 90.5, "LDA": 137.3, "HSE06": 48.0}, "HSE06_along_the_band": {"about": "The r²SCAN+rVV10 top is image 8, where the start is 0. HSE06 was run on each inner image whose r²SCAN+rVV10 energy over the start is positive and exceeds 80% of HSE06's at that top, and its highest counts as its top. Its own path wasn't relaxed.", "energy_by_image_meV_per_formula_unit": {"2": 31.5, "3": 46.5, "4": 41.1, "5": 23.6, "6": 9.7, "7": 24.3, "8": 43.5, "9": 48.0, "10": 32.1}}, "another_way": "In r²SCAN+rVV10 this band keeps an antipolar shift halfway, as the Pbcn structure does. A second band to the same state, begun by the tetragonal structure, has a barrier of 62.1 meV per formula unit. So this route's other values aren't for the lowest way to that state.", "polarisation_uC_per_cm2": {"r²SCAN+rVV10": 53.7, "r²SCAN": 51.8, "PBEsol": 54.4, "LDA": 56.7}, "steepest_slope_as_a_field_there_and_back_MV_per_cm": {"r²SCAN+rVV10": [15.6, 16.1], "r²SCAN": [12.5, 12.7], "PBEsol": [15.5, 15.8], "LDA": [20.1, 20.4]}, "reversed_state's_energy_meV_per_formula_unit": {"r²SCAN+rVV10": -0.2, "r²SCAN": -0.2, "PBEsol": -0.2, "LDA": -0.2}, "antipolar_shift_near_halfway_A": {"r²SCAN+rVV10": 0.39, "r²SCAN": 0.4, "PBEsol": 0.39, "LDA": 0.38}, "r²SCAN+rVV10": {"anions'_mean_travel_against_the_cations_A": 0.571, "effective_charge_of_an_anion_over_that_travel_e": -1.96, "images": {"charge_switched_uC_per_cm2": [0.0, 10.6, 22.0, 32.8, 42.7, 48.9, 53.7, 58.7, 65.5, 74.6, 85.1, 96.8, 107.4], "energy_meV_per_formula_unit": [0.0, 15.4, 50.9, 79.7, 89.5, 84.5, 80.1, 85.2, 91.1, 81.8, 52.1, 15.2, -0.2], "largest_force_left_eV_per_A": 0.03}}, "top": {"r²SCAN+rVV10": {"a_b_c_A": [5.538, 5.008, 5.138], "volume_per_cation_site_A3": 35.62, "by_element": {"Sc": {"coordination": 5.9, "bond_A": 2.113, "bader_charge_e": 2.14}, "Hf": {"coordination": 5.8, "bond_A": 2.082, "bader_charge_e": 2.73}, "Zr": {"coordination": 5.8, "bond_A": 2.098, "bader_charge_e": 2.7}, "Ta": {"coordination": 5.7, "bond_A": 1.984, "bader_charge_e": 3.05}, "O": {"coordination": 2.9, "bond_A": 2.086, "bader_charge_e": -1.35}}, "mean_anion_shifts_from_fluorite_A": {"tetragonal_along_a": 0.492, "polar_along_c": -0.071, "antipolar_along_c": 0.314}}, "gap_eV": {"r²SCAN+rVV10": 4.66, "HSE06": 5.81}}}, "across the cation planes": {"motion": "The threefold oxygens go on through a plane of cations, by the Pbcm structure. That moves charge the opposite way to the other two routes.", "barrier_meV_per_formula_unit": {"r²SCAN+rVV10": 148.4, "r²SCAN": 161.7, "PBEsol": 151.8, "LDA": 147.8, "HSE06": 180.9}, "polarisation_uC_per_cm2": {"r²SCAN+rVV10": 67.6, "r²SCAN": 68.9, "PBEsol": 67.3, "LDA": 67.0}, "steepest_slope_as_a_field_there_and_back_MV_per_cm": {"r²SCAN+rVV10": [15.6, 15.6], "r²SCAN": [16.6, 16.6], "PBEsol": [16.3, 16.3], "LDA": [16.7, 16.5]}, "reversed_state's_energy_meV_per_formula_unit": {"r²SCAN+rVV10": 0.3, "r²SCAN": 0.3, "PBEsol": 0.3, "LDA": 0.2}, "r²SCAN+rVV10": {"anions'_mean_travel_against_the_cations_A": 0.693, "effective_charge_of_an_anion_over_that_travel_e": -2.03, "images": {"charge_switched_uC_per_cm2": [0.0, 8.8, 20.0, 34.2, 50.3, 67.6, 85.0, 101.1, 115.2, 126.5, 135.3], "energy_meV_per_formula_unit": [0.0, 10.0, 40.9, 87.1, 130.4, 148.3, 130.3, 87.1, 41.1, 10.2, 0.3], "largest_force_left_eV_per_A": 0.04}}, "top": {"r²SCAN+rVV10": {"a_b_c_A": [5.273, 4.985, 4.953], "volume_per_cation_site_A3": 32.55, "by_element": {"Sc": {"coordination": 5.9, "bond_A": 2.123, "bader_charge_e": 2.12}, "Hf": {"coordination": 6.2, "bond_A": 2.116, "bader_charge_e": 2.72}, "Zr": {"coordination": 6.1, "bond_A": 2.125, "bader_charge_e": 2.68}, "Ta": {"coordination": 5.8, "bond_A": 2.007, "bader_charge_e": 3.02}, "O": {"coordination": 3.0, "bond_A": 2.102, "bader_charge_e": -1.34}}, "mean_anion_shifts_from_fluorite_A": {"tetragonal_along_a": 0.369, "polar_along_c": 0.619, "antipolar_along_c": 0.619}}, "gap_eV": {"r²SCAN+rVV10": 4.32, "HSE06": 5.35}}}}, "easiest_uniform_route": {"r²SCAN+rVV10": "with the layers changing roles or by the tetragonal structure (within 2 meV)", "note": "r²SCAN+rVV10 counts the second band with the layers changing roles. The other methods have only the first bands."}, "lowest_free_path_found": {"search": "PET-MAD relaxed 14 paths, towards 3 reversed states. The one that was kept, by its r²SCAN+rVV10 top, began as the route across the cation planes, taken by single rows of oxygen. It has 4 high summits in PET-MAD, of which r²SCAN+rVV10 refined 1. No path began from the second, lower band with the layers changing roles, which might have led to a lower one.", "barrier_meV_per_formula_unit": {"r²SCAN+rVV10": 57.1, "r²SCAN": 61.3, "PBEsol": 56.3, "LDA": 56.2}, "PET-MAD": {"deepest_well_on_the_way_under_both_polar_states_meV_per_formula_unit": 14}, "r²SCAN+rVV10": {"barrier_eV_per_cell": 1.83, "barrier_over_the_lowest_uniform_one": 0.92, "rows_of_oxygen_at_the_top": {"under a fifth of the way": 0, "on their way": 4, "over four fifths of the way": 4}}, "top": {"r²SCAN+rVV10": {"a_b_c_A": [5.24, 5.004, 5.054], "volume_per_cation_site_A3": 33.12, "by_element": {"Sc": {"coordination": 6.8, "bond_A": 2.163, "bader_charge_e": 2.14}, "Hf": {"coordination": 6.6, "bond_A": 2.127, "bader_charge_e": 2.72}, "Zr": {"coordination": 6.7, "bond_A": 2.143, "bader_charge_e": 2.69}, "Ta": {"coordination": 6.6, "bond_A": 2.041, "bader_charge_e": 3.04}, "O": {"coordination": 3.3, "bond_A": 2.128, "bader_charge_e": -1.35}}, "mean_anion_shifts_from_fluorite_A": {"tetragonal_along_a": 0.319, "polar_along_c": 0.809, "antipolar_along_c": 0.808}}, "gap_eV": {"r²SCAN+rVV10": 4.32, "HSE06": 5.44}}}, "changes": {"from": "Hf0.5Zr0.5O2, stress-free", "the barrier to uniform reversal by the tetragonal structure, in meV per formula unit": {"r²SCAN+rVV10": 0.1, "r²SCAN": 1.0, "PBEsol": 0.0, "LDA": 0.4, "HSE06": -0.3, "methods_agree_on_the_sign": "too close to tell"}, "the barrier to uniform reversal with the layers changing roles, in meV per formula unit": {"r²SCAN+rVV10": -7.4, "r²SCAN": -7.1, "PBEsol": -6.8, "LDA": -7.4, "HSE06": -6.3, "methods_agree_on_the_sign": "yes"}, "the barrier to uniform reversal across the cation planes, in meV per formula unit": {"r²SCAN+rVV10": 0.2, "r²SCAN": -0.1, "PBEsol": -0.6, "LDA": -0.5, "HSE06": -0.6, "methods_agree_on_the_sign": "too close to tell"}, "the barrier on the lowest free path found, in meV per formula unit": {"r²SCAN+rVV10": 0.3, "r²SCAN": -0.1, "PBEsol": 0.0, "LDA": 0.3, "HSE06": -0.6, "methods_agree_on_the_sign": "too close to tell"}, "the polarisation that reverses by the tetragonal structure, in μC/cm²": {"r²SCAN+rVV10": 0.0, "r²SCAN": -0.1, "PBEsol": 0.0, "LDA": 0.1, "methods_agree_on_the_sign": "too close to tell"}, "the polarisation that reverses across the cation planes, in μC/cm²": {"r²SCAN+rVV10": 0.3, "r²SCAN": 0.4, "PBEsol": 0.3, "LDA": 0.3, "methods_agree_on_the_sign": "too close to tell"}}, "r²SCAN+rVV10_structure_at_the_top_by_the_tetragonal_structure": {"cell_A": [[10.431, 0.0, 0.0], [0.0, 10.128, 0.0], [0.0, 0.0, 10.135]], "fractional_positions": {"Sc": "0.9980 0.9990 0.0260", "Hf": "0.9935 0.0037 0.5239; 0.0067 0.2439 0.7778; 0.9918 0.5043 0.5263; 0.0043 0.7512 0.2724; 0.2433 0.2470 0.5285; 0.2400 0.7498 0.5270; 0.5064 0.2494 0.2782; 0.5037 0.2487 0.7776; 0.4972 0.5038 0.0250; 0.4979 0.5028 0.5285; 0.5089 0.7514 0.2737; 0.7570 0.0041 0.7774; 0.7442 0.2450 0.0247; 0.7448 0.2447 0.5268; 0.7476 0.7509 0.0227", "Zr": "0.0001 0.2438 0.2688; 0.9952 0.4980 0.0228; 0.0033 0.7499 0.7792; 0.2549 0.0031 0.2751; 0.2532 0.0024 0.7775; 0.2445 0.2476 0.0261; 0.2529 0.5019 0.7752; 0.2481 0.7497 0.0255; 0.4950 0.0042 0.0255; 0.4938 0.0028 0.5258; 0.5036 0.7483 0.7739; 0.7563 0.9999 0.2705; 0.7559 0.5010 0.2741; 0.7543 0.5011 0.7746; 0.7455 0.7496 0.5250", "Ta": "0.2581 0.5050 0.2805", "O": "0.1480 0.1178 0.1501; 0.1012 0.1266 0.4014; 0.1461 0.1174 0.6477; 0.1052 0.1187 0.8985; 0.0890 0.3584 0.1289; 0.1694 0.3737 0.3797; 0.0903 0.3621 0.6296; 0.1558 0.3649 0.8828; 0.1586 0.6096 0.1542; 0.1014 0.6201 0.3973; 0.1458 0.6173 0.6478; 0.1029 0.6202 0.9022; 0.0979 0.8574 0.1320; 0.1566 0.8683 0.3849; 0.0888 0.8625 0.6303; 0.1591 0.8610 0.8802; 0.3982 0.1381 0.1460; 0.3516 0.1359 0.3966; 0.3956 0.1347 0.6467; 0.3544 0.1289 0.8974; 0.3345 0.3931 0.1445; 0.4120 0.3928 0.3832; 0.3434 0.3843 0.6379; 0.4054 0.3781 0.8959; 0.4027 0.6335 0.1472; 0.3456 0.6317 0.3919; 0.3954 0.6338 0.6415; 0.3536 0.6272 0.8961; 0.3466 0.8877 0.1352; 0.4083 0.8839 0.3841; 0.3394 0.8863 0.6335; 0.4060 0.8815 0.8872; 0.6453 0.1210 0.1479; 0.6012 0.1192 0.3982; 0.6466 0.1185 0.6490; 0.6034 0.1196 0.8970; 0.5894 0.3673 0.1365; 0.6609 0.3626 0.3852; 0.5913 0.3644 0.6363; 0.6559 0.3656 0.8863; 0.6522 0.6217 0.1454; 0.5981 0.6180 0.3957; 0.6459 0.6180 0.6456; 0.6016 0.6189 0.8966; 0.5969 0.8679 0.1338; 0.6581 0.8635 0.3815; 0.5898 0.8636 0.6319; 0.6570 0.8661 0.8830; 0.8931 0.1273 0.1451; 0.8505 0.1296 0.3971; 0.8977 0.1353 0.6447; 0.8521 0.1384 0.8917; 0.8406 0.3810 0.1327; 0.9150 0.3867 0.3807; 0.8386 0.3900 0.6272; 0.9081 0.3872 0.8782; 0.9041 0.6256 0.1497; 0.8508 0.6300 0.3990; 0.8964 0.6340 0.6485; 0.8518 0.6315 0.8986; 0.8480 0.8753 0.1395; 0.9086 0.8843 0.3849; 0.8395 0.8913 0.6314; 0.9044 0.8870 0.8836"}}, "run_times": ["tighter r²SCAN+rVV10 relaxations of the phases in our DFT code, 15 runs (96 atoms): 57 to 368 s each on 8 vCPUs (AMD EPYC, Intel Xeon).", "one route's r²SCAN+rVV10 relaxations and elastic bands in our DFT code, with starts and steps from PET-MAD, 4 runs (96 atoms): 566 to 1,044 s each on 8 vCPUs (AMD EPYC).", "a search for paths with PET-MAD, and its r²SCAN+rVV10 saddles in our DFT code, 2 runs (96 atoms): 1,069 to 1,681 s each on 16 vCPUs (AMD EPYC).", "r²SCAN+rVV10 single points in our DFT code, with a search for lower electronic states and Bader charges (96 atoms): 1,876 s on 16 vCPUs (Intel Xeon).", "the phases, bands and saddle relaxed again in r²SCAN, in our DFT code, with steps from PET-MAD (96 atoms): 2,449 s on 8 vCPUs (AMD EPYC).", "tighter r²SCAN relaxations of the phases in our DFT code (96 atoms): 472 s on 8 vCPUs (Intel Xeon).", "r²SCAN single points in our DFT code, with a search for lower electronic states (96 atoms): 515 s on 16 vCPUs (AMD EPYC).", "the phases, bands and saddle relaxed again in PBEsol, in our DFT code, with steps from PET-MAD (96 atoms): 1,289 s on 8 vCPUs (AMD EPYC).", "tighter PBEsol relaxations of the phases in our DFT code (96 atoms): 187 s on 8 vCPUs (AMD EPYC).", "PBEsol single points in our DFT code, with a search for lower electronic states (96 atoms): 133 s on 16 vCPUs (AMD EPYC).", "the phases, bands and saddle relaxed again in LDA, in our DFT code, with steps from PET-MAD (96 atoms): 1,907 s on 8 vCPUs (AMD EPYC).", "tighter LDA relaxations of the phases in our DFT code (96 atoms): 145 s on 8 vCPUs (AMD EPYC).", "LDA single points in our DFT code, with a search for lower electronic states (96 atoms): 101 s on 16 vCPUs (AMD EPYC).", "HSE06 single points in our DFT code, with a search for lower electronic states (96 atoms): 92 s on one H200.", "r²SCAN+rVV10 single points in our DFT code, with a search for lower electronic states and Berry phases (96 atoms): 1,292 s on 16 vCPUs (AMD EPYC).", "r²SCAN single points in our DFT code, with a search for lower electronic states and Berry phases (96 atoms): 1,288 s on 16 vCPUs (AMD EPYC).", "PBEsol single points in our DFT code, with a search for lower electronic states and Berry phases (96 atoms): 457 s on 16 vCPUs (AMD EPYC).", "LDA single points in our DFT code, with a search for lower electronic states and Berry phases (96 atoms): 363 s on 16 vCPUs (AMD EPYC).", "r²SCAN+rVV10 single points in our DFT code, with a search for lower electronic states, 3 runs (96 atoms): 122 to 163 s each on 16 vCPUs (AMD EPYC, Intel Xeon).", "HSE06 single points in our DFT code, with a search for lower electronic states (96 atoms): 91 s on one H100."]}